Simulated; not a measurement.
{"formula": "BaIn2Ge2", "space_group": "Pnma", "property": "relaxed structure and formation energy", "method": {"name": "r²SCAN", "program": "dft", "known_error": "On alloys and other crystals with few anions or none in our tests, it missed measured formation enthalpies by 0.05 eV per atom and volumes by 1.5% on average. Its competing phases and elements may have used any of our builds. Put on one zero, their energies agreed within 0.13 meV per atom in nine of ten, but about one magnetic run in fifty ended in another state."}, "notes": ["A learned potential took the relaxation's first steps, and DFT finished it. No distortion of lower symmetry was looked for, except any that an order of spins or orbitals brings, so the crystal may be unstable against one.", "The hull is built from a list of measured and predicted phases of these elements, in the same method. Most of those were relaxed by a learned potential and then loosely by DFT, which in a few left the potential's cell as it was.", "The states at the Fermi level are averaged over about 0.1 eV.", "A label such as In1 counts that element's sites, in the structure's order.", "The formation energy is relative to bcc Ba, tetragonal In and diamond Ge."], "caution": "Some of these results are doubtful; see the notes after them.", "structure": {"cell": {"a": 10.835, "b": 4.542, "c": 11.555}, "sites": [["Ba", "4c", 0.2479, 0.25, 0.1713], ["In", "4c", 0.3917, 0.25, 0.4482], ["In", "4c", 0.4538, 0.25, 0.8758], ["Ge", "4c", 0.0226, 0.25, 0.8459], ["Ge", "4c", 0.1433, 0.25, 0.4626]], "relaxed_in": "r²SCAN", "before_relaxation": {"source": "a guess, made by putting other elements into another crystal's structure, and relaxing or resizing it with learned potentials", "space_group": "Pnma", "cell": {"a": 10.824, "b": 4.544, "c": 11.511}, "sites": [["Ba", "4c", 0.2487, 0.25, 0.1673], ["In", "4c", 0.3908, 0.25, 0.4464], ["In", "4c", 0.4527, 0.25, 0.8746], ["Ge", "4c", 0.0217, 0.25, 0.8472], ["Ge", "4c", 0.1423, 0.25, 0.4615]]}}, "values": {"formation_energy_eV_per_atom": -0.438, "energy_above_hull_meV_per_atom": 8, "cohesive_energy_eV_per_atom": 3.36, "band_gap_eV": 0.0, "states_at_fermi_level_per_eV_per_atom": 0.09, "unenhanced_sommerfeld_coefficient_mJ_per_K2_per_mol_of_atoms": 0.21, "density_g_per_cm3": 5.98, "volume_Å3_per_atom": 28.43, "magnetic_order": "none", "dimensions_of_bonding": 3, "is_polar": false, "nearest_neighbours_Å": {"In–Ge": 2.67, "Ba–Ge": 3.52}, "neighbours": {"Ba": "7 Ge at 3.52 to 3.93 Å and 9 In at 3.56 to 4.10 Å [2 more Ge at 4.48 to 4.55 Å]", "In1": "4 Ge (1 at 2.70, 2 at 2.72 and 1 at 2.77 Å), 2 In at 3.48 Å and 4 Ba (1 at 3.56, 2 at 3.75 and 1 at 4.10 Å)", "In2": "4 Ge (1 at 2.67, 2 at 2.70 and 1 at 2.78 Å), 2 In at 3.79 Å and 5 Ba (2 at 3.94, 2 at 3.99 and 1 at 4.08 Å)", "Ge1": "4 In (1 at 2.67, 2 at 2.72 and 1 at 2.77 Å) and 4 Ba (2 at 3.71 and 2 at 3.93 Å) [1 more Ba at 4.48 Å]", "Ge2": "4 In (3 at 2.70 and 1 at 2.78 Å) and 3 Ba (2 at 3.52 and 1 at 3.55 Å)"}, "shortest_distances_of_other_pairs_Å": {"Ge–Ge": 3.94}, "lowest_mixture_of_other_formulas": [{"formula": "BaIn4", "space_group": "I4/mmm", "share_of_atoms": 0.5, "formation_energy_eV_per_atom": -0.513, "structure_is_from": "the Materials Project"}, {"formula": "BaGe2", "space_group": "Pnma", "share_of_atoms": 0.3, "formation_energy_eV_per_atom": -0.631, "structure_is_from": "the Materials Project"}, {"formula": "Ge", "share_of_atoms": 0.2}], "energy_above_that_mixture_meV_per_atom": 8}, "notes_on_the_results": {"notes": ["Another structure of this formula, one from Alexandria in space group P-3m1, lies 8 meV per atom below the crystal. That structure has a formation energy of −0.446 eV per atom and 28.5 Å³ per atom, and is listed with 5 atoms in its primitive cell. On its own mesh of k-points, that structure's gap is zero in r²SCAN.", "The relaxed crystal is itself among the listed phases, one built by analogy with a form of BaAl₂Ge₂.", "No moments survive from a start with parallel spins.", "It has no gap, as the valence and conduction bands overlap, by at least 0.38 eV."]}, "run_times": {"relaxation_and_ground_state": ["The learned potential PET-MAD, first guess at the structure, which DFT may not use (20 atoms): 8 s on 4 vCPUs (AMD EPYC).", "r²SCAN single point, 2 runs (20 atoms): 19 s (72 k-points, light settings) and 62 s (20 k-points, spin-polarised) on 4 vCPUs.", "r²SCAN single point, 2 runs (20 atoms): 15 s (72 k-points, spin-polarised, light settings) and 20 s (192 k-points) on 16 vCPUs (Intel Xeon).", "r²SCAN relaxation (20 atoms, 72 k-points, 5 steps): 20 s on 16 vCPUs (Intel Xeon).", "r²SCAN single point with band energies, 3 runs (20 atoms, 84 k-points): from 12 s (bands at 22 k-points) to 52 s (bands at 108 k-points) on 16 vCPUs, summing to 95 s.", "Together these used 46 vCPU-minutes."]}}